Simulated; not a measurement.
{"material": "amorphous SiO₂/largely crystalline HfO₂ with an oxide layer of 50% Ba and 50% Po", "family": "dipole layers between amorphous silica and largely crystalline hafnia", "design": {"dopant": "Ba", "codopant": "Po", "share": 50}, "added_cations_1e14_per_cm2": {"Ba": 3.63, "Po": 3.63}, "method": "Learned potentials made this structure. NEP89 quenched the two films, and PET-MAD relaxed them, and then, with every mass set to 25 u, melted the middle of the stack at 5000 K, held it at 3200 K for 4.5 ps, cooled it to 1400 K in 9 ps and then to 100 K, and relaxed it. r²SCAN at 500 eV (PAW, Γ point, dipole correction) then relaxed it for up to 12 steps, towards 0.12 eV/Å. Atoms tagged 0 stayed where the potentials put them, and those tagged 2 moved as one body. The undoped stacks' and crystalline oxides' values were calculated beforehand in the DFT code, with the same PAW files. A threshold shift is the vacuum step of a blank, which is the same stack with a layer of HfO₂, less this stack's.", "check_against_measurements": "This method missed its check: for six elements, differences between mean shifts were 0.32 V off, where 0.25 was allowed and predicting no change gives 0.44. That supports a large change's direction, and not its size. The other quantities are unchecked. No measured shift was compared for Ba. No measured shift was compared for Po.", "limits": "There is no silicon channel, gate metal or fixed charge, and the layer was put at the interface by hand. The potentials have no explicit long-range electrostatics. PET-MAD's energies favour large dipoles more than r²SCAN's do, so it probably exaggerates differences between layers. The slab's free faces can set its gap. The melt's height is fixed by an assumed volume for each oxide, which the added thickness mostly repeats.", "note": "This is one small glass. Its step scatters from glass to glass by 0.6 to 1.2 V, depending on the layer, so only the mean of many is a prediction. A state's shares are as the DFT code divides it among the atoms, and another division would give other shares.", "zero_of_the_shifts": "The blank only adds HfO₂ to HfO₂, which should shift nothing, yet its vacuum step lies 0.26 ± 0.05 V from that of the stack with no layer, for an unknown cause. So the zero of these shifts is unsure by about that much, and those from the blank were mostly more negative than the measured ones.", "threshold_shift_of_all_cells_V": {"mean": -1.152, "standard_error": 0.073, "cells": 127, "mean_from_the_stack_with_no_layer": -0.888}, "r2SCAN": {"vacuum_step_hafnia_less_silica_eV": -0.663, "slab_gap_eV": 3.491, "highest_filled_state_shares": {"O": 0.95, "Si": 0.0, "Hf": 0.04, "Ba": 0.0, "Po": 0.0}, "lowest_empty_state_shares": {"O": 0.5, "Si": 0.01, "Hf": 0.07, "Ba": 0.04, "Po": 0.37}, "threshold_shift_V": 0.115, "largest_force_left_eV_per_angstrom": 0.073, "dopants": {"Ba": {"effective_coordination_number": 4.99, "oxygen_bond_angstrom": 2.676, "share_of_its_oxygens_on_Si": 0.38, "share_of_its_oxygens_on_Hf": 0.38}, "Po": {"effective_coordination_number": 3.76, "oxygen_bond_angstrom": 2.082, "share_of_its_oxygens_on_Si": 0.2, "share_of_its_oxygens_on_Hf": 0.53}}, "Si_O_Si_bridges": 45, "oxygens_on_one_Si": 6, "O_O_bonds": 0}, "structure_from_the_learned_potentials": {"cell_angstrom": [10.5, 10.5, 30.0], "elements": "O O Si Si O O O O O Si O O O Si Si Si O O Si O Si O O Si O Si O Si O O O O O O O Si Si O Si O Si Si Si O O O Si Si O Si O O O O Si O O Si O O O O O O Si O O O O O Si O Hf O O O O Hf Hf Hf O O O O O Hf O Hf O Hf O O O O Hf Hf O O Hf O O O Hf Hf Hf O O O O Hf O O Hf O O Hf Hf O O O O O O O O Hf O Hf O O O O Hf O O O Hf Hf O Hf O O Hf O Ba Ba O O O O Ba Ba Po Po Po O O Po O O O O O O", "tags": "01011100010100111110101100111011011000000010000101000001101110110101001122121222111121212111222212121112122211222112112212211112111212212221121211111111111111111111", "positions_angstrom": [[4.548, 9.423, 6.425], [9.876, 3.51, 9.476], [1.286, 8.733, 9.034], [0.696, 2.639, 9.864], [4.011, 1.729, 13.242], [3.503, 0.918, 10.771], [8.358, 1.677, 8.595], [8.595, 7.397, 7.889], [8.01, 4.345, 7.7], [4.575, 6.406, 10.428], [7.079, 8.586, 5.936], [0.438, 1.596, 11.106], [4.397, 6.359, 8.812], [4.321, 5.8, 7.316], [5.697, 8.606, 12.236], [3.561, 0.48, 12.333], [8.93, 8.722, 10.099], [7.228, 3.161, 11.314], [9.483, 6.043, 11.944], [0.946, 1.65, 8.577], [9.356, 7.336, 9.327], [2.76, 8.645, 8.347], [5.901, 1.191, 9.802], [4.87, 2.851, 14.003], [8.089, 6.135, 5.709], [7.242, 4.876, 6.356], [6.425, 8.917, 18.978], [4.44, 1.897, 9.882], [4.65, 9.822, 12.611], [6.336, 0.711, 5.453], [5.03, 7.902, 10.919], [3.154, 5.932, 11.091], [6.229, 2.314, 7.493], [7.207, 9.348, 12.007], [8.01, 7.276, 16.915], [0.662, 1.818, 6.966], [0.393, 9.435, 6.359], [3.767, 2.085, 8.427], [6.037, 2.273, 5.895], [2.039, 2.406, 6.391], [8.977, 3.139, 8.164], [6.831, 1.205, 8.493], [0.778, 0.058, 11.567], [0.237, 0.528, 6.06], [6.647, 10.227, 7.872], [4.456, 2.57, 5.754], [3.451, 2.866, 7.01], [8.756, 8.925, 11.692], [1.895, 8.942, 5.918], [1.977, 4.9, 11.575], [9.952, 2.892, 6.882], [6.951, 3.549, 5.384], [3.434, 4.455, 7.292], [9.718, 8.455, 5.766], [8.378, 7.651, 6.301], [4.62, 3.298, 10.639], [1.76, 3.739, 10.402], [3.227, 8.516, 6.773], [9.803, 10.12, 12.164], [0.594, 5.732, 11.81], [1.998, 0.067, 12.656], [3.613, 6.975, 6.445], [5.431, 4.034, 13.046], [5.827, 5.5, 10.918], [6.135, 9.835, 6.375], [8.95, 6.15, 10.366], [0.512, 7.299, 9.211], [9.243, 7.605, 12.509], [0.296, 9.447, 7.972], [5.799, 5.492, 6.749], [5.894, 3.964, 11.433], [1.278, 9.557, 10.412], [1.381, 0.199, 23.087], [5.216, 8.954, 22.608], [6.321, 7.174, 20.929], [0.012, 0.203, 24.56], [1.081, 7.151, 20.942], [9.218, 1.949, 24.187], [1.38, 7.199, 23.086], [9.218, 8.948, 24.19], [6.348, 5.417, 18.925], [9.076, 0.22, 20.746], [3.597, 1.864, 18.76], [5.22, 7.687, 16.328], [5.261, 7.202, 24.566], [7.639, 7.143, 18.859], [8.073, 0.199, 24.615], [4.975, 5.474, 20.432], [2.493, 1.949, 22.803], [10.197, 5.473, 20.474], [3.816, 3.646, 20.648], [8.778, 2.04, 18.953], [0.013, 7.202, 24.56], [8.072, 3.7, 24.614], [3.965, 8.948, 24.191], [6.629, 7.2, 23.092], [6.223, 2.168, 19.055], [10.466, 5.455, 22.602], [2.275, 0.201, 19.192], [7.741, 1.95, 22.803], [3.627, 9.065, 18.499], [8.947, 9.193, 18.745], [7.663, 3.752, 19.467], [1.38, 3.7, 23.086], [5.075, 8.903, 20.449], [8.072, 7.198, 24.616], [5.261, 0.201, 24.564], [7.742, 5.45, 22.803], [2.188, 7.216, 17.083], [4.858, 1.917, 20.519], [7.743, 8.949, 22.804], [5.261, 3.701, 24.566], [3.965, 5.449, 24.192], [1.052, 5.436, 18.988], [3.824, 7.288, 20.52], [3.966, 1.948, 24.192], [7.634, 0.208, 19.215], [3.559, 5.383, 18.899], [10.466, 8.954, 22.603], [5.215, 5.454, 22.608], [3.823, 0.098, 20.585], [0.012, 3.701, 24.558], [2.82, 3.7, 24.614], [9.063, 7.243, 20.425], [1.597, 0.216, 17.093], [10.179, 1.962, 20.536], [6.343, 3.772, 21.006], [6.63, 0.198, 23.092], [6.366, 0.227, 20.892], [1.113, 3.699, 20.898], [9.069, 3.715, 20.898], [2.821, 0.199, 24.614], [2.308, 7.063, 19.16], [10.466, 1.954, 22.601], [2.494, 8.95, 22.8], [1.118, 0.21, 20.927], [9.217, 5.449, 24.188], [6.629, 3.7, 23.092], [5.214, 1.955, 22.608], [2.333, 3.723, 19.154], [1.124, 8.888, 19.061], [2.82, 7.199, 24.613], [10.181, 8.965, 20.475], [2.493, 5.45, 22.801], [6.642, 5.871, 15.008], [8.859, 2.512, 12.94], [8.845, 5.283, 18.88], [4.597, 0.156, 16.085], [1.92, 3.464, 17.069], [8.791, 5.073, 12.994], [10.344, 8.441, 16.691], [7.024, 9.503, 15.345], [5.342, 1.806, 16.958], [1.992, 4.255, 15.122], [0.22, 1.655, 16.67], [6.141, 2.263, 14.85], [3.954, 3.557, 15.186], [3.556, 8.712, 16.447], [1.038, 1.924, 19.04], [7.004, 0.653, 17.231], [0.747, 2.66, 14.791], [5.934, 7.696, 13.511], [2.358, 4.181, 12.972], [9.624, 0.291, 15.631]]}, "structure_after_r2SCAN": {"cell_angstrom": [10.5, 10.5, 30.0], "elements": "O O Si Si O O O O O Si O O O Si Si Si O O Si O Si O O Si O Si O Si O O O O O O O Si Si O Si O Si Si Si O O O Si Si O Si O O O O Si O O Si O O O O O O Si O O O O O Si O Hf O O O O Hf Hf Hf O O O O O Hf O Hf O Hf O O O O Hf Hf O O Hf O O O Hf Hf Hf O O O O Hf O O Hf O O Hf Hf O O O O O O O O Hf O Hf O O O O Hf O O O Hf Hf O Hf O O Hf O Ba Ba O O O O Ba Ba Po Po Po O O Po O O O O O O", "tags": "01011100010100111110101100111011011000000010000101000001101110110101001122121222111121212111222212121112122211222112112212211112111212212221121211111111111111111111", "positions_angstrom": [[4.548, 9.423, 6.425], [9.869, 3.506, 9.475], [1.286, 8.733, 9.034], [0.7, 2.653, 9.85], [3.95, 1.783, 13.207], [3.499, 0.958, 10.763], [8.358, 1.677, 8.595], [8.595, 7.397, 7.889], [8.01, 4.345, 7.7], [4.578, 6.468, 10.404], [7.079, 8.586, 5.936], [0.467, 1.614, 11.102], [4.397, 6.359, 8.812], [4.321, 5.8, 7.316], [5.682, 8.636, 12.167], [3.548, 0.509, 12.318], [8.923, 8.713, 10.087], [7.235, 3.239, 11.183], [9.499, 6.027, 11.918], [0.946, 1.65, 8.577], [9.357, 7.329, 9.323], [2.76, 8.645, 8.347], [5.899, 1.186, 9.802], [4.739, 3.003, 13.878], [8.089, 6.135, 5.709], [7.242, 4.876, 6.356], [6.153, 9.015, 18.654], [4.449, 1.916, 9.869], [4.669, 9.875, 12.594], [6.336, 0.711, 5.453], [5.002, 7.988, 10.835], [3.16, 5.995, 11.058], [6.229, 2.314, 7.493], [7.209, 9.355, 11.985], [7.739, 7.357, 16.642], [0.662, 1.818, 6.966], [0.393, 9.435, 6.359], [3.767, 2.085, 8.427], [6.037, 2.273, 5.895], [2.039, 2.406, 6.391], [8.977, 3.139, 8.164], [6.831, 1.205, 8.493], [0.784, 0.069, 11.554], [0.237, 0.528, 6.06], [6.647, 10.227, 7.872], [4.456, 2.57, 5.754], [3.451, 2.866, 7.01], [8.757, 8.918, 11.678], [1.895, 8.942, 5.918], [1.985, 4.938, 11.478], [9.952, 2.892, 6.882], [6.951, 3.549, 5.384], [3.434, 4.455, 7.292], [9.718, 8.455, 5.766], [8.378, 7.651, 6.301], [4.632, 3.354, 10.542], [1.762, 3.784, 10.307], [3.227, 8.516, 6.773], [9.814, 10.109, 12.135], [0.623, 5.783, 11.774], [2.0, 0.057, 12.65], [3.613, 6.975, 6.445], [5.378, 4.114, 12.903], [5.851, 5.585, 10.858], [6.135, 9.835, 6.375], [8.955, 6.136, 10.348], [0.512, 7.299, 9.211], [9.238, 7.591, 12.485], [0.296, 9.447, 7.972], [5.799, 5.492, 6.749], [5.904, 4.037, 11.323], [1.29, 9.566, 10.404], [1.046, 0.281, 22.748], [4.881, 9.035, 22.268], [6.015, 7.239, 20.559], [-0.322, 0.285, 24.22], [0.766, 7.232, 20.589], [8.883, 2.03, 23.848], [1.046, 7.281, 22.746], [8.883, 9.029, 23.85], [6.046, 5.483, 18.563], [8.763, 0.316, 20.445], [3.315, 1.921, 18.45], [4.879, 7.663, 16.104], [4.926, 7.284, 24.226], [7.326, 7.206, 18.585], [7.738, 0.28, 24.276], [4.669, 5.549, 20.092], [2.158, 2.031, 22.464], [9.898, 5.556, 20.14], [3.508, 3.721, 20.32], [8.503, 2.142, 18.626], [-0.321, 7.284, 24.221], [7.738, 3.781, 24.275], [3.631, 9.029, 23.851], [6.295, 7.281, 22.752], [5.939, 2.226, 18.771], [10.131, 5.537, 22.263], [1.986, 0.272, 18.854], [7.406, 2.031, 22.464], [3.339, 9.145, 18.158], [8.698, 9.343, 18.394], [7.37, 3.825, 19.162], [1.046, 3.781, 22.747], [4.765, 8.987, 20.111], [7.738, 7.28, 24.277], [4.927, 0.283, 24.225], [7.407, 5.532, 22.463], [1.893, 7.285, 16.73], [4.544, 1.98, 20.205], [7.409, 9.03, 22.464], [4.927, 3.783, 24.227], [3.63, 5.53, 23.853], [0.751, 5.508, 18.643], [3.517, 7.372, 20.178], [3.631, 2.03, 23.853], [7.354, 0.294, 18.921], [3.266, 5.462, 18.563], [10.132, 9.035, 22.264], [4.88, 5.536, 22.269], [3.5, 0.159, 20.264], [-0.322, 3.782, 24.219], [2.486, 3.782, 24.275], [8.765, 7.346, 20.074], [1.331, 0.306, 16.735], [9.882, 2.05, 20.202], [6.02, 3.873, 20.667], [6.296, 0.28, 22.753], [6.035, 0.301, 20.566], [0.792, 3.784, 20.556], [8.756, 3.8, 20.586], [2.486, 0.28, 24.275], [2.007, 7.134, 18.827], [10.131, 2.036, 22.262], [2.16, 9.031, 22.46], [0.801, 0.286, 20.571], [8.882, 5.531, 23.849], [6.294, 3.781, 22.752], [4.88, 2.036, 22.269], [2.045, 3.801, 18.842], [0.834, 8.961, 18.703], [2.485, 7.281, 24.274], [9.892, 9.068, 20.129], [2.158, 5.531, 22.462], [6.363, 5.826, 14.994], [8.757, 2.446, 12.892], [8.543, 5.358, 18.565], [4.398, 0.16, 15.863], [1.712, 3.533, 16.771], [8.858, 5.026, 12.962], [10.088, 8.544, 16.342], [6.784, 9.47, 15.233], [5.098, 1.836, 16.707], [1.818, 4.355, 14.898], [-0.026, 1.743, 16.344], [6.001, 2.464, 14.77], [3.806, 3.747, 15.02], [3.277, 8.758, 16.123], [0.747, 1.998, 18.699], [6.798, 0.776, 16.947], [0.609, 2.758, 14.514], [5.871, 7.662, 13.392], [2.387, 4.173, 12.836], [9.388, 0.46, 15.235]]}, "run_times": ["melt and quench of 2 cells with the learned potential PET-MAD, 64 runs (164 atoms): 2,503 to 6,316 s each on 4 vCPUs (AMD EPYC, Intel Xeon).", "r²SCAN relaxation, 127 runs (164 atoms): 469 to 2,619 s each on 16 vCPUs (AMD EPYC, Intel Xeon).", "HSE06 single point, 4 runs (164 atoms): 750 to 1,124 s each on 16 vCPUs (AMD EPYC, Intel Xeon)."]}